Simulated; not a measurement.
{"series": "Ions by the loss of NMe2 from Zr(NMe2)₄₋ₙ(OH)ₙ, in the gas", "what_changes": "the number of NMe2 ligands that OH replaces, n", "about": "These values are gathered from the members' own records, and the series may have further members that aren't given here. A pair of members is compared in the methods that have both. The methods disagree on it if two put it in opposite orders, each by more than any stated margin, and it's otherwise too close to tell if one is within that margin. Signs are counted likewise. A percentage is null where the mean size is within the margin. Agreement between methods doesn't show that they're right.", "quantities": [{"quantity": "the threshold at 0 K of dissociative attachment, with the electron on what is lost, in eV", "methods_and_checks": ["A threshold is the least energy that an electron has to bring for the parts at rest, with no barrier or resonance calculated, and a negative one means that the step gives out energy. Single points in PySCF, in a triple-zeta basis with diffuse functions (quadruple zeta for CCSD(T)), on ωB97X-D3(BJ) structures, with a shared spin–orbit shift and, unless the value is vertical, zero-point energy. A member may never have been made. Each ion has the lowest form that any start reached. Other isomers weren't searched for, and may lie lower. Thresholds of attachment aren't checked against measurements."], "members": [{"member": "e⁻ + Zr(NMe2)4 → Zr(NMe2)3 + NMe2⁻", "ωB97M-V": 3.32, "PBE0-D3(BJ)": 3.24, "r²SCAN-D4": 3.11, "B2GP-PLYP-D3(BJ)": 3.41}, {"member": "e⁻ + Zr(NMe2)2(OH)2 → Zr(NMe2)(OH)2 + NMe2⁻", "ωB97M-V": 3.2, "PBE0-D3(BJ)": 3.13, "r²SCAN-D4": 3.02, "B2GP-PLYP-D3(BJ)": 3.29}, {"member": "e⁻ + Zr(NMe2)(OH)3 → Zr(OH)3 + NMe2⁻", "ωB97M-V": 3.18, "PBE0-D3(BJ)": 3.15, "r²SCAN-D4": 3.06, "B2GP-PLYP-D3(BJ)": 3.28, "CCSD(T)": 3.24}], "agreement": {"margin": 0.05, "all methods": {"on_each_member's_sign": {"agree": 3, "disagree": 0}, "on_each_pair's_order": {"agree": 1, "disagree": 0, "too_close_to_tell": 2}}, "PBE0-D3(BJ) against ωB97M-V": {"on_each_member's_sign": {"agree": 3, "disagree": 0}, "on_each_pair's_order": {"agree": 2, "disagree": 0, "too_close_to_tell": 1}, "mean_difference": -0.06, "mean_absolute_difference_as_percent_of_the_mean_size": 1.9, "mean_absolute_difference_in_changes_between_members_as_percent_of_their_mean_size": 35.7}, "r²SCAN-D4 against ωB97M-V": {"on_each_member's_sign": {"agree": 3, "disagree": 0}, "on_each_pair's_order": {"agree": 1, "disagree": 0, "too_close_to_tell": 2}, "mean_difference": -0.17, "mean_absolute_difference_as_percent_of_the_mean_size": 5.3, "mean_absolute_difference_in_changes_between_members_as_percent_of_their_mean_size": 64.3}, "B2GP-PLYP-D3(BJ) against ωB97M-V": {"on_each_member's_sign": {"agree": 3, "disagree": 0}, "on_each_pair's_order": {"agree": 2, "disagree": 0, "too_close_to_tell": 1}, "mean_difference": 0.0933, "mean_absolute_difference_as_percent_of_the_mean_size": 2.9, "mean_absolute_difference_in_changes_between_members_as_percent_of_their_mean_size": 7.1}}}, {"quantity": "the threshold at 0 K of dissociative ionisation, in eV", "methods_and_checks": ["A threshold is the least energy that an electron has to bring for the parts at rest, with no barrier or resonance calculated, and a negative one means that the step gives out energy. Single points in PySCF, in a triple-zeta basis with diffuse functions (quadruple zeta for CCSD(T)), on ωB97X-D3(BJ) structures, with a shared spin–orbit shift and, unless the value is vertical, zero-point energy. A member may never have been made. Each ion has the lowest form that any start reached. Other isomers weren't searched for, and may lie lower. The check that follows covers only the members that are marked as within it. On 16 measured thresholds of dissociative ionisation (of halomethanes, three hydrides and three carbonyls), ωB97M-V is off by a mean of 0.25 eV (2.1%), which passes the limit of 3% that was set beforehand, as do its trends."], "members": [{"member": "e⁻ + Zr(NMe2)4 → Zr(NMe2)3⁺ + NMe2 + 2 e⁻", "ωB97M-V": 8.96, "PBE0-D3(BJ)": 8.78, "r²SCAN-D4": 8.66, "B2GP-PLYP-D3(BJ)": 8.94}, {"member": "e⁻ + Zr(NMe2)2(OH)2 → Zr(NMe2)(OH)2⁺ + NMe2 + 2 e⁻", "ωB97M-V": 9.51, "PBE0-D3(BJ)": 9.39, "r²SCAN-D4": 9.3, "B2GP-PLYP-D3(BJ)": 9.58}, {"member": "e⁻ + Zr(NMe2)(OH)3 → Zr(OH)3⁺ + NMe2 + 2 e⁻", "ωB97M-V": 9.97, "PBE0-D3(BJ)": 9.88, "r²SCAN-D4": 9.79, "B2GP-PLYP-D3(BJ)": 10.1, "CCSD(T)": 10.14}], "agreement": {"margin": 0.05, "all methods": {"on_each_member's_sign": {"agree": 3, "disagree": 0}, "on_each_pair's_order": {"agree": 3, "disagree": 0}}, "PBE0-D3(BJ) against ωB97M-V": {"on_each_member's_sign": {"agree": 3, "disagree": 0}, "on_each_pair's_order": {"agree": 3, "disagree": 0}, "mean_difference": -0.13, "mean_absolute_difference_as_percent_of_the_mean_size": 1.4, "mean_absolute_difference_in_changes_between_members_as_percent_of_their_mean_size": 8.9}, "r²SCAN-D4 against ωB97M-V": {"on_each_member's_sign": {"agree": 3, "disagree": 0}, "on_each_pair's_order": {"agree": 3, "disagree": 0}, "mean_difference": -0.23, "mean_absolute_difference_as_percent_of_the_mean_size": 2.4, "mean_absolute_difference_in_changes_between_members_as_percent_of_their_mean_size": 11.9}, "B2GP-PLYP-D3(BJ) against ωB97M-V": {"on_each_member's_sign": {"agree": 3, "disagree": 0}, "on_each_pair's_order": {"agree": 3, "disagree": 0}, "mean_difference": 0.06, "mean_absolute_difference_as_percent_of_the_mean_size": 0.8, "mean_absolute_difference_in_changes_between_members_as_percent_of_their_mean_size": 14.9}}}, {"quantity": "the threshold at 0 K of dissociative attachment, with the electron on what remains, in eV", "methods_and_checks": ["A threshold is the least energy that an electron has to bring for the parts at rest, with no barrier or resonance calculated, and a negative one means that the step gives out energy. Single points in PySCF, in a triple-zeta basis with diffuse functions (quadruple zeta for CCSD(T)), on ωB97X-D3(BJ) structures, with a shared spin–orbit shift and, unless the value is vertical, zero-point energy. A member may never have been made. Each ion has the lowest form that any start reached. Other isomers weren't searched for, and may lie lower. Thresholds of attachment aren't checked against measurements."], "members": [{"member": "e⁻ + Zr(NMe2)4 → Zr(NMe2)3⁻ + NMe2", "ωB97M-V": 3.71, "PBE0-D3(BJ)": 3.56, "r²SCAN-D4": 3.45, "B2GP-PLYP-D3(BJ)": 3.67}, {"member": "e⁻ + Zr(NMe2)2(OH)2 → Zr(NMe2)(OH)2⁻ + NMe2", "ωB97M-V": 3.49, "PBE0-D3(BJ)": 3.38, "r²SCAN-D4": 3.3, "B2GP-PLYP-D3(BJ)": 3.48}, {"member": "e⁻ + Zr(NMe2)(OH)3 → Zr(OH)3⁻ + NMe2", "ωB97M-V": 3.42, "PBE0-D3(BJ)": 3.34, "r²SCAN-D4": 3.28, "B2GP-PLYP-D3(BJ)": 3.46, "CCSD(T)": 3.37}], "agreement": {"margin": 0.05, "all methods": {"on_each_member's_sign": {"agree": 3, "disagree": 0}, "on_each_pair's_order": {"agree": 2, "disagree": 0, "too_close_to_tell": 1}}, "PBE0-D3(BJ) against ωB97M-V": {"on_each_member's_sign": {"agree": 3, "disagree": 0}, "on_each_pair's_order": {"agree": 2, "disagree": 0, "too_close_to_tell": 1}, "mean_difference": -0.113, "mean_absolute_difference_as_percent_of_the_mean_size": 3.2, "mean_absolute_difference_in_changes_between_members_as_percent_of_their_mean_size": 24.1}, "r²SCAN-D4 against ωB97M-V": {"on_each_member's_sign": {"agree": 3, "disagree": 0}, "on_each_pair's_order": {"agree": 2, "disagree": 0, "too_close_to_tell": 1}, "mean_difference": -0.197, "mean_absolute_difference_as_percent_of_the_mean_size": 5.6, "mean_absolute_difference_in_changes_between_members_as_percent_of_their_mean_size": 41.4}, "B2GP-PLYP-D3(BJ) against ωB97M-V": {"on_each_member's_sign": {"agree": 3, "disagree": 0}, "on_each_pair's_order": {"agree": 2, "disagree": 0, "too_close_to_tell": 1}, "mean_difference": -0.00333, "mean_absolute_difference_as_percent_of_the_mean_size": 0.8, "mean_absolute_difference_in_changes_between_members_as_percent_of_their_mean_size": 27.6}}}]}